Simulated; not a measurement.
{"formula": "AgCl", "space_group": "Fm-3m", "property": "the elastic constants, and the bulk, shear and Young's moduli", "method": {"name": "small strains, starting from the crystal as relaxed in rev-vdW-DF2", "program": "VASP 6.6.1", "run_in": "rev-vdW-DF2", "as_run": ["VASP strained the relaxed crystal, in rev-vdW-DF2."], "in_general": "The cell is strained slightly along each independent direction, its atoms are relaxed, and the elastic constants are read from the stresses, in the ground state's own method and magnetic order. The moduli are Hill's means for a dense polycrystal at 0 K. They say how a perfect crystal gives at first, and nothing of when it yields or breaks. Our DFT code, VASP or ABINIT gives the forces and stresses, and our own scripts fit the constants to them. Outside our DFT code they also relax the atoms, and they correct VASP's stress for its cutoff."}, "notes": ["VASP strained the relaxed crystal, in rev-vdW-DF2."], "values": {"bulk_modulus_in_GPa": 50, "shear_modulus_in_GPa": 8, "Young's_modulus_in_GPa": 23}, "structure": {"cell": {"a": 5.532}, "sites": [["Ag", "4a", 0, 0, 0], ["Cl", "4b", 0.5, 0.5, 0.5]], "relaxed_in": "rev-vdW-DF2", "starting_structure": "a measured one from the Crystallography Open Database"}, "notes_on_the_results": {"notes": ["Elastic constants in GPa (atoms relaxed under strains of about 1%): C₁₁ = 70.4, C₁₂ = 39.7, C₄₄ = 5.0.", "A polycrystal, by Hill's mean: bulk modulus 50.0 GPa, shear modulus 8.0 GPa, Young's modulus 22.8 GPa, Poisson's ratio 0.42."]}, "run_times": {"this_calculation": ["The learned potential PET-OMat, finite-difference Hessian to precondition DFT's relaxation, 2 runs (2 atoms): 1 s each on 4 vCPUs (AMD EPYC).", "VASP, rev-vdW-DF2 relaxation in a fixed cell for the elastic constants, 2 runs (2 atoms, 11×11×11 k-mesh, 1 step): 28 to 30 s each on 16 vCPUs (AMD EPYC).", "Together these used 16 vCPU-minutes."]}}